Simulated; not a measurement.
{"formula": "Al7C3N3", "space_group": "P6_3mc", "property": "shifts of the vibrations at Γ with pressure", "method": {"name": "harmonic modes at Γ, from force constants by perturbation theory in r²SCAN, in cells with 2% less and more volume, with the shape and atoms relaxed", "program": "The DFT code, with our own scripts for the modes and their slopes", "known_error": "In our only test on a metal, Sb, the slope was nearly twice the measured one, while in 14 insulators without moments, half of 62 measured slopes, all under 10 cm⁻¹ per GPa, were met within 0.4."}, "notes": ["A Grüneisen parameter is −d ln ν/d ln V, and a slope is that times the frequency over the bulk modulus, both at zero pressure and 0 K.", "In our tests, two codes' Grüneisen parameters differed by up to 0.15 for lines above 170 cm⁻¹, and mostly by up to 0.4 for those from 90 to 150, and none under 90 was compared. For a line near 90 cm⁻¹ that pressure softens fast, they were −5.9 and −4.4.", "In our tests on 20 non-magnetic metals in r²SCAN, 1.5 times the k-points along each axis changed the highest line's Grüneisen parameter by 3% or less in 18, and by 10 and 14% in the other two.", "The k-points can move a metal's low modes far: in our tests a denser mesh raised one by half in one metal, and made a large imaginary one real in another."], "caution": "Some of these results are doubtful; see the notes after them.", "values": {"highest_mode_slope_cm-1_per_GPa": 4.7, "highest_mode_gruneisen_parameter": 0.98, "least_gruneisen_parameter_of_modes_from_50_cm-1": -0.24, "modes": [{"frequency_cm-1": 57, "symmetry": "E2", "allowed_in": "Raman", "gruneisen_parameter": 0.1, "slope_cm-1_per_GPa": 0.0, "kinetic_energy_and_motion": "Al 70%, C 17%"}, {"frequency_cm-1": 63, "symmetry": "E2", "allowed_in": "Raman", "gruneisen_parameter": 0.0, "slope_cm-1_per_GPa": 0.0, "kinetic_energy_and_motion": "Al 73%, N 16%"}, {"frequency_cm-1": 107, "symmetry": "E1", "allowed_in": "Raman and infrared", "gruneisen_parameter": -0.1, "slope_cm-1_per_GPa": 0.0, "kinetic_energy_and_motion": "Al 75%, C 21%"}, {"frequency_cm-1": 114, "symmetry": "B1", "allowed_in": "neither Raman nor infrared", "gruneisen_parameter": 0.5, "slope_cm-1_per_GPa": 0.3, "kinetic_energy_and_motion": "Al 79%"}, {"frequency_cm-1": 120, "symmetry": "B1", "allowed_in": "neither Raman nor infrared", "gruneisen_parameter": 1.5, "slope_cm-1_per_GPa": 1.0, "kinetic_energy_and_motion": "Al 67%, N 22%"}, {"frequency_cm-1": 127, "symmetry": "E1", "allowed_in": "Raman and infrared", "gruneisen_parameter": 0.1, "slope_cm-1_per_GPa": 0.1, "kinetic_energy_and_motion": "Al 69%, N 29%"}, {"frequency_cm-1": 157, "symmetry": "E2", "allowed_in": "Raman", "gruneisen_parameter": 0.0, "slope_cm-1_per_GPa": 0.0, "kinetic_energy_and_motion": "Al 74%"}, {"frequency_cm-1": 170, "symmetry": "E2", "allowed_in": "Raman", "gruneisen_parameter": -0.12, "slope_cm-1_per_GPa": -0.1, "kinetic_energy_and_motion": "Al 71%, N 24%"}, {"frequency_cm-1": 187, "symmetry": "E1", "allowed_in": "Raman and infrared", "gruneisen_parameter": -0.24, "slope_cm-1_per_GPa": -0.2, "kinetic_energy_and_motion": "Al 74%, N 18%"}, {"frequency_cm-1": 209, "symmetry": "E1", "allowed_in": "Raman and infrared", "gruneisen_parameter": 0.01, "slope_cm-1_per_GPa": 0.0, "kinetic_energy_and_motion": "Al 73%, N 24%"}, {"frequency_cm-1": 213, "symmetry": "A1", "allowed_in": "Raman and infrared", "gruneisen_parameter": 0.63, "slope_cm-1_per_GPa": 0.7, "kinetic_energy_and_motion": "Al 77%"}, {"frequency_cm-1": 213, "symmetry": "E2", "allowed_in": "Raman", "gruneisen_parameter": -0.09, "slope_cm-1_per_GPa": -0.1, "kinetic_energy_and_motion": "Al 74%, N 23%"}, {"frequency_cm-1": 228, "symmetry": "A1", "allowed_in": "Raman and infrared", "gruneisen_parameter": 1.31, "slope_cm-1_per_GPa": 1.7, "kinetic_energy_and_motion": "Al 75%, N 18%"}, {"frequency_cm-1": 285, "symmetry": "E2", "allowed_in": "Raman", "gruneisen_parameter": 0.84, "slope_cm-1_per_GPa": 1.3, "kinetic_energy_and_motion": "Al 72%, C 27%"}, {"frequency_cm-1": 285, "symmetry": "E1", "allowed_in": "Raman and infrared", "gruneisen_parameter": 0.83, "slope_cm-1_per_GPa": 1.3, "kinetic_energy_and_motion": "Al 72%, C 27%"}, {"frequency_cm-1": 301, "symmetry": "E1", "allowed_in": "Raman and infrared", "gruneisen_parameter": 1.48, "slope_cm-1_per_GPa": 2.5, "kinetic_energy_and_motion": "Al 99%"}, {"frequency_cm-1": 301, "symmetry": "E2", "allowed_in": "Raman", "gruneisen_parameter": 1.48, "slope_cm-1_per_GPa": 2.5, "kinetic_energy_and_motion": "Al 99%"}, {"frequency_cm-1": 308, "symmetry": "B1", "allowed_in": "neither Raman nor infrared", "gruneisen_parameter": 0.57, "slope_cm-1_per_GPa": 1.0, "kinetic_energy_and_motion": "Al 81%, N 17%"}, {"frequency_cm-1": 321, "symmetry": "B1", "allowed_in": "neither Raman nor infrared", "gruneisen_parameter": 1.41, "slope_cm-1_per_GPa": 2.5, "kinetic_energy_and_motion": "Al 78%, C 16%"}, {"frequency_cm-1": 370, "symmetry": "A1", "allowed_in": "Raman and infrared", "gruneisen_parameter": 1.27, "slope_cm-1_per_GPa": 2.6, "kinetic_energy_and_motion": "Al 89%"}, {"frequency_cm-1": 400, "symmetry": "A1", "allowed_in": "Raman and infrared", "gruneisen_parameter": 0.63, "slope_cm-1_per_GPa": 1.4, "kinetic_energy_and_motion": "Al 83%"}, {"frequency_cm-1": 410, "symmetry": "B1", "allowed_in": "neither Raman nor infrared", "gruneisen_parameter": 1.0, "slope_cm-1_per_GPa": 2.3, "kinetic_energy_and_motion": "Al 89%"}, {"frequency_cm-1": 463, "symmetry": "E1", "allowed_in": "Raman and infrared", "gruneisen_parameter": 2.12, "slope_cm-1_per_GPa": 5.4, "kinetic_energy_and_motion": "N 68%, Al 32%; stretches Al–N"}, {"frequency_cm-1": 463, "symmetry": "E2", "allowed_in": "Raman", "gruneisen_parameter": 2.12, "slope_cm-1_per_GPa": 5.4, "kinetic_energy_and_motion": "N 68%, Al 32%; stretches Al–N"}, {"frequency_cm-1": 478, "symmetry": "B1", "allowed_in": "neither Raman nor infrared", "gruneisen_parameter": 0.58, "slope_cm-1_per_GPa": 1.5, "kinetic_energy_and_motion": "Al 76%, C 20%"}, {"frequency_cm-1": 481, "symmetry": "A1", "allowed_in": "Raman and infrared", "gruneisen_parameter": 0.71, "slope_cm-1_per_GPa": 1.9, "kinetic_energy_and_motion": "Al 76%, C 18%"}, {"frequency_cm-1": 502, "symmetry": "E2", "allowed_in": "Raman", "gruneisen_parameter": 2.03, "slope_cm-1_per_GPa": 5.6, "kinetic_energy_and_motion": "N 71%, Al 29%; stretches Al–N"}, {"frequency_cm-1": 502, "symmetry": "E1", "allowed_in": "Raman and infrared", "gruneisen_parameter": 2.03, "slope_cm-1_per_GPa": 5.6, "kinetic_energy_and_motion": "N 71%, Al 29%; stretches Al–N"}, {"frequency_cm-1": 513, "symmetry": "E1", "allowed_in": "Raman and infrared", "gruneisen_parameter": 1.96, "slope_cm-1_per_GPa": 5.6, "kinetic_energy_and_motion": "N 63%, Al 32%; stretches Al–N"}, {"frequency_cm-1": 513, "symmetry": "E2", "allowed_in": "Raman", "gruneisen_parameter": 1.96, "slope_cm-1_per_GPa": 5.6, "kinetic_energy_and_motion": "N 63%, Al 32%; stretches Al–N"}, {"frequency_cm-1": 526, "symmetry": "E2", "allowed_in": "Raman", "gruneisen_parameter": 2.26, "slope_cm-1_per_GPa": 6.6, "kinetic_energy_and_motion": "C 77%, Al 17%; stretches Al–C"}, {"frequency_cm-1": 526, "symmetry": "E1", "allowed_in": "Raman and infrared", "gruneisen_parameter": 2.26, "slope_cm-1_per_GPa": 6.6, "kinetic_energy_and_motion": "C 77%, Al 17%; stretches Al–C"}, {"frequency_cm-1": 555, "symmetry": "A1", "allowed_in": "Raman and infrared", "gruneisen_parameter": 0.64, "slope_cm-1_per_GPa": 2.0, "kinetic_energy_and_motion": "Al 77%"}, {"frequency_cm-1": 558, "symmetry": "B1", "allowed_in": "neither Raman nor infrared", "gruneisen_parameter": 0.7, "slope_cm-1_per_GPa": 2.2, "kinetic_energy_and_motion": "Al 81%"}, {"frequency_cm-1": 624, "symmetry": "A1", "allowed_in": "Raman and infrared", "gruneisen_parameter": 1.09, "slope_cm-1_per_GPa": 3.8, "kinetic_energy_and_motion": "C 62%, Al 29%; stretches Al–C"}, {"frequency_cm-1": 638, "symmetry": "B1", "allowed_in": "neither Raman nor infrared", "gruneisen_parameter": 0.97, "slope_cm-1_per_GPa": 3.4, "kinetic_energy_and_motion": "C 70%, Al 21%; stretches Al–C"}, {"frequency_cm-1": 712, "symmetry": "B1", "allowed_in": "neither Raman nor infrared", "gruneisen_parameter": 0.82, "slope_cm-1_per_GPa": 3.2, "kinetic_energy_and_motion": "C 40%, N 31%, Al 29%; stretches Al–C and Al–N"}, {"frequency_cm-1": 718, "symmetry": "A1", "allowed_in": "Raman and infrared", "gruneisen_parameter": 1.04, "slope_cm-1_per_GPa": 4.1, "kinetic_energy_and_motion": "C 40%, N 38%, Al 22%; stretches Al–C and Al–N"}, {"frequency_cm-1": 782, "symmetry": "B1", "allowed_in": "neither Raman nor infrared", "gruneisen_parameter": 0.91, "slope_cm-1_per_GPa": 4.0, "kinetic_energy_and_motion": "N 59%, Al 26%; stretches Al–N"}, {"frequency_cm-1": 788, "symmetry": "A1", "allowed_in": "Raman and infrared", "gruneisen_parameter": 0.73, "slope_cm-1_per_GPa": 3.2, "kinetic_energy_and_motion": "N 56%, Al 29%; stretches Al–N"}, {"frequency_cm-1": 793, "symmetry": "E2", "allowed_in": "Raman", "gruneisen_parameter": 1.33, "slope_cm-1_per_GPa": 5.8, "kinetic_energy_and_motion": "C 71%, Al 29%; stretches Al–C"}, {"frequency_cm-1": 793, "symmetry": "E1", "allowed_in": "Raman and infrared", "gruneisen_parameter": 1.33, "slope_cm-1_per_GPa": 5.8, "kinetic_energy_and_motion": "C 71%, Al 29%; stretches Al–C"}, {"frequency_cm-1": 816, "symmetry": "B1", "allowed_in": "neither Raman nor infrared", "gruneisen_parameter": 0.92, "slope_cm-1_per_GPa": 4.2, "kinetic_energy_and_motion": "N 56%, C 23%, Al 21%; stretches Al–N"}, {"frequency_cm-1": 820, "symmetry": "A1", "allowed_in": "Raman and infrared", "gruneisen_parameter": 0.94, "slope_cm-1_per_GPa": 4.3, "kinetic_energy_and_motion": "N 49%, C 29%, Al 22%; stretches Al–N and Al–C"}, {"frequency_cm-1": 827, "symmetry": "E2", "allowed_in": "Raman", "gruneisen_parameter": 1.27, "slope_cm-1_per_GPa": 5.8, "kinetic_energy_and_motion": "C 71%, Al 29%; stretches Al–C"}, {"frequency_cm-1": 827, "symmetry": "E1", "allowed_in": "Raman and infrared", "gruneisen_parameter": 1.27, "slope_cm-1_per_GPa": 5.8, "kinetic_energy_and_motion": "C 71%, Al 29%; stretches Al–C"}, {"frequency_cm-1": 840, "symmetry": "A1", "allowed_in": "Raman and infrared", "gruneisen_parameter": 0.95, "slope_cm-1_per_GPa": 4.4, "kinetic_energy_and_motion": "C 39%, N 37%, Al 24%; stretches Al–C and Al–N"}, {"frequency_cm-1": 848, "symmetry": "B1", "allowed_in": "neither Raman nor infrared", "gruneisen_parameter": 0.96, "slope_cm-1_per_GPa": 4.5, "kinetic_energy_and_motion": "C 45%, N 30%, Al 26%; stretches Al–C and Al–N"}, {"frequency_cm-1": 861, "symmetry": "B1", "allowed_in": "neither Raman nor infrared", "gruneisen_parameter": 0.97, "slope_cm-1_per_GPa": 4.6, "kinetic_energy_and_motion": "N 37%, C 36%, Al 26%; stretches Al–C and Al–N"}, {"frequency_cm-1": 863, "symmetry": "A1", "allowed_in": "Raman and infrared", "gruneisen_parameter": 0.98, "slope_cm-1_per_GPa": 4.7, "kinetic_energy_and_motion": "C 40%, N 34%, Al 26%; stretches Al–C and Al–N"}], "bulk_modulus_GPa": 181, "percent_change_of_axes_for_1_percent_of_volume": {"a": 0.34, "c": 0.33}}, "structure": {"cell": {"a": 3.232, "c": 31.858}, "sites": [["Al", "2a", 0, 0, 0], ["Al", "2a", 0, 0, 0.1302], ["Al", "2a", 0, 0, 0.2807], ["Al", "2b", "1/3", "2/3", 0.0726], ["Al", "2b", "1/3", "2/3", 0.2019], ["Al", "2b", "1/3", "2/3", 0.3589], ["Al", "2b", "1/3", "2/3", 0.9206], ["C", "2a", 0, 0, 0.0601], ["C", "2a", 0, 0, 0.3888], ["C", "2b", "1/3", "2/3", 0.1409], ["N", "2a", 0, 0, 0.2231], ["N", "2b", "1/3", "2/3", 0.3012], ["N", "2b", "1/3", "2/3", 0.9773]], "relaxed_in": "r²SCAN", "starting_structure": "a measured one from the Crystallography Open Database"}, "ground_state": {"method": "r²SCAN", "program": "dft", "energy_above_hull_meV_per_atom": 110, "magnetic_order": "none"}, "notes_on_the_results": {"notes": ["If it's really a metal, free electrons largely hide the infrared lines.", "A separate calculation of its harmonic spectrum, by frozen waves, found no imaginary mode at its own wavevectors."]}, "run_times": {"this_property": ["r²SCAN relaxation in a fixed cell, 5 runs (26 atoms, 450 k-points): from 24 s (4 steps) to 42 s (5 steps) on 16 vCPUs (AMD EPYC), summing to 2.9 min.", "r²SCAN DFPT Γ-point phonons with their ground state, 3 runs (26 atoms, 450 k-points): 24 to 26 min each on 16 vCPUs (AMD EPYC), summing to 76 min.", "Together these used 21 vCPU-hours."]}}